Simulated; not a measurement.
{"formula": "C7H5F2NO", "space_group": "P2_1", "property": "effective masses", "method": {"name": "r²SCAN+rVV10 without spin–orbit coupling or phonons, as the bare bands' conductivity masses, averaged over each edge's carriers at 300 K", "program": "The DFT code and BoltzTraP2 26.3.1"}, "notes": ["A carrier's mass is the harmonic mean over directions.", "The distance to the next band is the least at one k-point, among the states within 0.1 eV of the edge.", "Coordinates of k are in the reciprocal axes of the conventional cell.", "The remaining notes are on the crystal's structure and ground state.", "In a crystal of molecules, the gap in r²SCAN+rVV10 was typically 35 to 45% narrower than by G₀W₀ in our tests."], "values": {"electron_mass_mₑ": 4.0, "electron_masses_by_direction_mₑ": {"along a": 2.0, "along b": 6.2, "normal to the ab plane": 11}, "electron_density_of_states_mass_mₑ": 4.8, "effective_density_of_conduction_states_at_300_K_per_cm3": 2.6e+20, "conduction_bottom_at": "Γ", "distance_to_the_next_conduction_band_eV": 0.0, "hole_mass_mₑ": 3.5, "hole_masses_by_direction_mₑ": {"along a": 1.4, "along b": 8.8, "normal to the ab plane": 22}, "hole_density_of_states_mass_mₑ": 4.7, "effective_density_of_valence_states_at_300_K_per_cm3": 2.5e+20, "valence_top_at": "zone-boundary point k = (0.5, 0, 0)", "distance_to_the_next_valence_band_eV": 0.0}, "structure": {"cell": {"a": 4.421, "b": 8.45, "c": 8.301, "beta": 98.02}, "sites": [["C", "2a", 0.0661, 0, 0.2399], ["C", "2a", 0.0965, 0.4495, 0.3696], ["C", "2a", 0.0992, 0.7134, 0.2501], ["C", "2a", 0.1427, 0.164, 0.865], ["C", "2a", 0.1507, 0.9079, 0.7452], ["C", "2a", 0.2146, 0.6006, 0.365], ["C", "2a", 0.272, 0.0155, 0.8637], ["H", "2a", 0.1983, 0.3674, 0.4615], ["H", "2a", 0.2114, 0.105, 0.2364], ["H", "2a", 0.2471, 0.79, 0.7439], ["H", "2a", 0.4604, 0.8788, 0.257], ["H", "2a", 0.4619, 0.9861, 0.9556], ["O", "2a", 0.2118, 0.5094, 0.7633], ["N", "2a", 0.2287, 0.8648, 0.249], ["F", "2a", 0.2493, 0.2651, 0.9849], ["F", "2a", 0.4566, 0.6433, 0.473]], "relaxed_in": "r²SCAN+rVV10", "starting_structure": "a measured one from the Crystallography Open Database"}, "ground_state": {"method": "r²SCAN+rVV10", "program": "dft", "energy_above_hull_meV_per_atom": 311, "magnetic_order": "none"}, "notes_on_the_results": {"notes": ["The remaining notes are on the crystal's structure and ground state.", "Its volume ends 7% smaller and its cell's c ends 7% shorter than in the measured structure from which it began. The calculation leaves out thermal and zero-point expansion."], "on_the_method": {"known_error": "We have no test on crystals of molecules or on bands as narrow as its electrons' and holes', whose masses depend strongly on the functional, and whose real carriers often hop as small polarons."}}, "run_times": {"this_property": ["r²SCAN+rVV10 single point with band energies, 5 runs (32 atoms, 45 k-points): from 15 s (bands at 58 k-points) to 30 s (bands at 320 k-points) on 16 vCPUs (AMD EPYC), summing to 2.0 min.", "BoltzTraP2, band interpolation and Boltzmann transport (32 atoms, 5 bands, 562 irreducible k-points): 8 s on 4 vCPUs (AMD EPYC).", "Together these used 33 vCPU-minutes."]}}